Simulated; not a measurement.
{"formula": "La3AlO6", "space_group": "Cmc2_1", "property": "self-trapping of a carrier as a small polaron", "of": {"carrier": "electron"}, "method": {"name": "r²SCAN supercell at one k-point, searched from several distortions in PBEsol, with the carrier's self-interaction avoided by taking its energy from an orbital of the distorted, neutral cell and its forces from a run with a twentieth of it, and corrected for the cell's size", "program": "VASP 6.6.1, with our DFT code for the permittivities, and pydefect 0.10.1 for the correction", "known_error": "In 34 cases in oxides and halides, of which only three were free holes, it agreed with measurement on whether a carrier traps itself."}, "notes": ["The remaining notes are on the crystal's structure and ground state.", "The gap in r²SCAN is typically 20 to 30% too narrow, by our tests."], "caution": "Some of these results are doubtful; see the notes after them.", "structure": {"cell": {"a": 9.367, "b": 11.782, "c": 5.637}, "sites": [["La", "4a", 0, 0.1062, 0], ["La", "8b", 0.1929, 0.3924, 0.0357], ["Al", "4a", 0, 0.307, 0.5763], ["O", "4a", 0, 0.2875, 0.2642], ["O", "4a", 0, 0.4487, 0.6876], ["O", "8b", 0.147, 0.2418, 0.726], ["O", "8b", 0.159, 0.0107, 0.2715]], "relaxed_in": "r²SCAN", "starting_structure": "a calculated one from the Materials Project"}, "values": {"trapping_energy_eV": null}, "ground_state": {"method": "r²SCAN", "program": "our DFT code", "energy_above_hull_meV_per_atom": 23, "magnetic_order": "none"}, "notes_on_the_results": {"notes": ["The supercell has 80 atoms, and its images lie 10.9 Å apart. In that cell, at one mean-value k-point, away from Γ, VASP relaxed three starting distortions with PBEsol, and then with r²SCAN the lowest that stayed localised. In r²SCAN, at that k-point, the undistorted cell's lowest empty orbital is 84% on La and 15% on O, counting only what lies within spheres about the atoms, which would miss much of it if it is s-like. The electron's level is the energy of the lowest empty orbital of the distorted, neutral cell.", "Self-trapping energy: not settled, since the electron is bound by 0.50 eV on La, whose empty 4f levels r²SCAN puts too low, so neither the site nor the energy can be trusted.", "In the lowest state whose relaxation finished in r²SCAN, the electron traps itself and gains 0.50 eV over a free one at the conduction-band bottom, and its level lies 1.24 eV below that edge. These numbers, and the structure below, are only for information and may be wrong.", "The carrier is shared by two La, which close from 3.62 to 3.45 Å and hold 36% of its orbital each.", "These energies already include pydefect's correction for the cell's small size, mostly for the ions' polarisation beyond it. It lowers the electron's energy by 0.35 eV and deepens its level by 0.69 eV, but those parts depend on the supercell. The correction uses a high-frequency permittivity of 3.9, and a static permittivity of 16.1 to 18.8 by axis."]}, "run_times": {"this_property": ["Our DFT code, r²SCAN single point (20 atoms, 32 k-points): 15 s on 4 vCPUs (AMD EPYC).", "Our DFT code, r²SCAN DFPT Γ-point phonons, permittivity and Born charges with their ground state (20 atoms, 32 k-points, further k-points of its own for the field's response): 48 s on 16 vCPUs (AMD EPYC).", "pydefect, finite-size charge corrections, 4 runs: 2 to 8 s each on 4 vCPUs (AMD EPYC), summing to 19 s."]}}